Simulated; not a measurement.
{"formula": "ZnCr2O4", "space_group": "Fd-3m", "property": "the electronic and static permittivities, Born charges and optical vibrations at Γ", "method": {"name": "the dielectric response, starting from the crystal as relaxed in r²SCAN+D3", "program": "our DFT code", "run_in": "PBEsol+U", "as_run": ["Perturbation theory here doesn't take r²SCAN+D3 with spin, so the crystal was relaxed again in PBEsol+U, with a U of 2.8 eV on Cr. Its cell is then 0.7% larger, and its gap on the k-mesh is 2.73 eV."], "in_general": "Perturbation theory gives the electronic permittivity and Born charges, without dispersion corrections. Where it can't take the ground state's functional, the crystal is relaxed in another. Harmonic vibrations give the ions' part. Against measurements, r²SCAN's electronic permittivity was typically 5% off (HSE06's 2%), at worst 31% high or 66% low, and the top frequency 3%. Across 120 crystals, r²SCAN's static permittivity was typically 4% off below 20, and 21% above. Our DFT code gives the electrons' response and force constants. A repeat uses VASP. Our own scripts take slopes where VASP gives only forces or Berry phases, impose symmetry and sum rules, find the modes, and apply Gonze and Lee's formulas.", "caveats": ["In our tests on other crystals, without a U, PBEsol's electronic permittivity was typically 10% above measurement, and more at narrow gaps."]}, "notes": ["Our DFT code calculated the response to a field and the vibrations at Γ by perturbation theory in PBEsol+U, for the relaxed crystal, in its magnetic order and averaged over that order's domains."], "values": {"electronic_permittivity": 5.23, "static_permittivity": 9.9, "refractive_index": 2.287, "birefringence": 0, "lowest_optical_vibration_at_Γ_in_cm⁻¹": 178, "highest_vibration_at_Γ_without_the_longitudinal_shift_in_cm⁻¹": 665, "highest_vibration_at_Γ_with_the_longitudinal_shift_in_cm⁻¹": 686}, "structure": {"origin_choice": 2, "cell": {"a": 8.294}, "sites": [["Zn", "8a", 0.125, 0.125, 0.125], ["Cr", "16d", 0.5, 0.5, 0.5], ["O", "32e", 0.261, 0.261, 0.261]], "relaxed_in": "r²SCAN+D3", "starting_structure": "a measured one from the Crystallography Open Database"}, "notes_on_the_results": {"notes": ["Perturbation theory here doesn't take r²SCAN+D3 with spin, so the crystal was relaxed again in PBEsol+U, with a U of 2.8 eV on Cr. Its cell is then 0.7% larger, and its gap on the k-mesh is 2.73 eV. In our tests on other crystals, without a U, PBEsol's electronic permittivity was typically 10% above measurement, and more at narrow gaps.", "Electronic permittivity ε∞, with the ions held: 5.23. Well below the gap and above the vibrations, the mean gives a refractive index of 2.287.", "Born charges in e, as means over directions: Zn +2.30, Cr +2.89 (principal values +2.29, +2.29 and +4.10), O −2.02.", "Static permittivity, with the ions free and the cell held: 9.85. Of the 4.62 that the ions add to the mean, 2.99 comes from the vibration at 495 cm⁻¹ (kinetic energy 66% O and 34% Cr), 0.79 from that at 181 cm⁻¹ (56% Zn, 29% Cr and 14% O) and 0.55 from that at 601 cm⁻¹ (77% O and 23% Cr). The polar vibrations' mean frequency, weighted by what each adds and taken over inverse squares, is 339 cm⁻¹.", "Optical vibrations at Γ, without the longitudinal shift, in cm⁻¹: 178 (×3), 181* (×3), 203 (×3), 307 (×2), 355* (×3), 431 (×3), 444, 450 (×2), 463 (×3), 480 (×2), 495* (×3), 498 (×3), 588 (×3), 601* (×3), 640, 665. Those marked * are infrared-active. The lowest one's kinetic energy is 95% Zn, and the highest one's 100% O. With the field that a long polar wave brings, the highest frequency in any direction is 686 cm⁻¹, and that vibration's kinetic energy is 72% O and 26% Cr."]}, "run_times": {"this_calculation": ["Our DFT code, PBEsol+U single point, 2 runs (28 atoms, spin-polarised): 70 s (150 k-points) and 77 s (36 k-points) on 4 vCPUs (Intel Xeon).", "Our DFT code, PBEsol+U relaxation (28 atoms, 36 k-points, spin-polarised, 4 steps): 80 s on 16 vCPUs (Intel Xeon).", "Our DFT code, PBEsol+U single point with band energies, 3 runs (28 atoms, 150 k-points, spin-polarised): from 56 s (bands at 19 k-points) to 2.0 min (bands at 34 k-points) on 16 vCPUs (Intel Xeon), summing to 4.0 min.", "Our DFT code, PBEsol+U DFPT Γ-point phonons, permittivity and Born charges with their ground state (28 atoms, 64 k-points, spin-polarised): 43 min on 16 vCPUs (Intel Xeon).", "Together these used 13 vCPU-hours."]}}